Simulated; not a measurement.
{"formula": "MgB2", "space_group": "P6/mmm", "property": "sound speeds, the Debye temperature, and rough estimates of the thermal conductivity", "method": {"name": "Christoffel's equation for sound, starting from the crystal as relaxed in LDA", "program": "dft", "run_in": "LDA", "by_quantity": ["Debye temperature, longitudinal speed of sound, transverse speed of sound: LDA, from the elastic constants"], "in_general": "The elastic constants, from strained cells in the ground state's own method, give the speeds and the Debye temperature. Cahill's model gives the conductivity of a glass, and Slack's formula a rough one for the crystal, with no scattering calculated and the anharmonicity guessed from Poisson's ratio. In our test on 51 measured crystals, with r²SCAN's elastic constants, Slack's was typically off by a factor of 2.6, either way. The ground state's own program gives the stresses. Our own scripts fit the elastic constants to them, and apply the published formulas."}, "values": {"longitudinal_sound_speed_of_a_polycrystal_in_km/s": 10.94, "shear_sound_speed_of_a_polycrystal_in_km/s": 6.8, "Debye_mean_of_the_sound_speeds_in_km/s": 7.32, "highest_sound_speed_in_any_direction_in_km/s": 12.78, "lowest_sound_speed_in_any_direction_in_km/s": 5.35, "acoustic_impedance_of_a_polycrystal_in_MRayl": 30.2, "Debye_temperature_from_the_elastic_constants_in_K": 1041, "least_lattice_thermal_conductivity_at_300_K_by_Cahill's_model_in_W/(m_K)": 1.77, "lattice_thermal_conductivity_at_300_K_by_Slack's_formula_in_W/(m_K)": null}, "structure": {"cell": {"a": 3.035, "c": 3.455}, "sites": [["Mg", "1a", 0, 0, 0], ["B", "2d", "1/3", "2/3", 0.5]], "relaxed_in": "LDA", "starting_structure": "a measured one from the Crystallography Open Database"}, "notes_on_the_results": {"notes": ["Sound, from the elastic constants by the DFT code's LDA: in a polycrystal 10.94 km/s lengthwise and 6.80 in shear, from a bulk modulus of 160 GPa, a shear modulus of 128 GPa and a density of 2.77 g/cm³. Its acoustic impedance is 30.2 MRayl.", "The three waves' speeds in km/s are 12.78, 8.35 and 5.35 along a; 10.05, 5.35 and 5.35 along c. Over all directions they range from 5.35 to 12.78.", "Debye temperature: 1041 K, from a mean speed of 7.32 km/s, which is over the single crystal's directions and weights the slowest waves most.", "Cahill's model gives 1.77 W/(m K) at 300 K for the conductivity that its lattice would have as a glass, which is roughly the least that it could have.", "In LDA it is a metal, whose electrons carry and scatter heat, so Slack's estimate is left out."]}, "run_times": {"this_calculation": ["LDA relaxation in a fixed cell for the elastic constants, 2 runs (3 atoms, 12,096 k-points, 1 step): 3 s each on 4 vCPUs (Intel Xeon).", "LDA relaxation in a fixed cell for the elastic constants, 2 runs (3 atoms, 12,096 k-points, 4 steps): 17 s each on 16 vCPUs (Intel Xeon).", "Together these used 9.5 vCPU-minutes."]}}